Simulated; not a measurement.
{"formula": "MnFe6Co5", "space_group": "Cmmm", "property": "plasma frequency and Fermi velocity", "method": {"name": "r²SCAN", "program": "The DFT code and BoltzTraP2 26.3.1", "known_error": "In our tests on 28 metals, its plasma frequencies missed the measured ones by 13% in the median and were mostly too high, most of all in the magnets Fe and FeSn, at 1.7 and 2.6 times the measured."}, "notes": ["BoltzTraP2 interpolated the bands from 12722 irreducible k-points. The sums over the Fermi surface are at 300 K, without spin–orbit coupling. The plasma frequency is Drude's, unscreened. All electrons are taken to have one mean free path λ, which isn't calculated. Correlations that make electrons heavier are left out.", "These are the figures of the magnetic order that is given, and can change much with that order.", "The remaining notes are on the crystal's structure and ground state.", "r²SCAN puts the magnetic metals Cr, Fe and Co too low in energy beside many of their compounds, so one that has been made can seem unstable, most of all where that element is among its competing phases.", "r²SCAN can give a metal moments that are too large, or that the real one lacks, and can choose the wrong order."], "values": {"plasma_frequency_eV": 5.22, "rms_fermi_velocity_1e5_m_per_s": 4.94, "resistivity_times_mean_free_path_1e-16_ohm_m2": 12.4, "lowest_plasma_frequency_eV": 4.94, "highest_plasma_frequency_eV": 5.69, "resistivity_times_mean_free_path_along_best_axis_1e-16_ohm_m2": 11.0, "resistivity_times_mean_free_path_along_worst_axis_1e-16_ohm_m2": 13.6, "spin_polarisation_of_current_percent": 80}, "structure": {"cell": {"a": 4.027, "b": 12.09, "c": 5.694}, "sites": [["Mn", "2a", 0, 0, 0], ["Fe", "4l", 0, 0.5, 0.2558], ["Fe", "8n", 0, 0.169, 0.2528], ["Co", "2d", 0, 0, 0.5], ["Co", "4i", 0, 0.3345, 0], ["Co", "4j", 0, 0.3331, 0.5]], "relaxed_in": "r²SCAN", "starting_structure": "a calculated one from the Alexandria database"}, "ground_state": {"method": "r²SCAN", "program": "dft", "energy_above_hull_meV_per_atom": 62, "magnetic_order": "ferromagnetic"}, "notes_on_the_results": {"notes": ["The plasma frequency is 5.69 eV along a, 4.99 along c and 4.94 along b, with a root mean square of 5.22.", "The resistivity times λ is 11.0 × 10⁻¹⁶ Ω m² along a, 13.1 along b and 13.6 along c, with a harmonic mean of 12.4.", "The mean plasma frequency is 4.95 eV for the majority spin and 1.66 eV for the minority spin, which add in squares. In these sums the two spins have 0.13 and 0.36 states per eV and atom, with root-mean-square velocities of 8.97 and 1.84 × 10⁵ m/s. With one relaxation time, the current's spin polarisation is 80%, in favour of the majority spin."]}, "run_times": {"this_property": ["r²SCAN single point with band energies, 77 runs (12 atoms, 576 k-points, spin-polarised): from 21 s to 55 s (both of those: bands at 310 k-points) on 16 vCPUs, summing to 52 min.", "BoltzTraP2, band interpolation and Boltzmann transport, 4 runs (12 atoms, 13 bands): from 20 s (102 irreducible k-points) to 35 s (1,672 irreducible k-points) on 4 vCPUs (AMD EPYC), summing to 1.9 min.", "BoltzTraP2, band interpolation and Boltzmann transport, 2 runs (12 atoms, 13 bands): 86 s (4,450 irreducible k-points) and 18 min (12,722 irreducible k-points) on 32 vCPUs (Intel Xeon).", "Together these used 24 vCPU-hours."]}}